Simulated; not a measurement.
{"film": "amorphous TiO₂", "guest": "Zn", "charge": "+2", "method": "Plane-wave PAW DFT in our DFT code, at Γ, in fixed periodic cells with one added atom of the guest. Many starts were proposed by a learned potential, and r²SCAN found every structure here, with a cutoff of 330 eV, coarse grids and a held total spin. Energies are single points at those structures, with a free spin and the program's search for lower electronic states, in r²SCAN, r²SCAN+rVV10 and PBEsol at 570 eV, and in HSE06 and DD-PBE0 at 510 eV. (The cutoffs are smooth, and the program's warnings quote their upper ends, 10% higher.) Another method may prefer another site, spin or path than r²SCAN's. DD-PBE0 is PBE0 with 1/ε∞ of exact exchange, here 0.18. A full shell with a wide gap was tested for a magnetic state only in r²SCAN. There is no spin–orbit coupling, and no thermal or zero-point term. A cell's highest filled and lowest empty Kohn–Sham levels are given where they lie at the guest, shifted for its images, which can put them outside the gap.", "cells": "The film is modelled by 6 periodic cells, with no surface, which were chosen from 8 for a low energy and a wide gap. First the learned potential PET-MAD-S 1.6 quenched them from the melt at a median rate of about 50 K/ps, with springs to keep hot anions from pairing. r²SCAN, in an earlier build of our DFT code, then aged each by keeping whichever of over 100 local disturbances lowered it, and r²SCAN+rVV10 relaxed it to zero stress. This record uses 3 of them.", "check_against_measurements": "This film and charge haven't been checked. In the method's main check, which it missed, singly charged ions' barriers in SiO₂ and As₂Se₃ were about a quarter too low. Six looser comparisons were from 56% too low to 31% too high, and four disputed or doubtful measurements were missed by factors of 2 to 9.", "known_errors": "Cells' barriers scatter by a median 21% of their mean. A missed chain leaves a barrier too high, and a missed site too low. Searched twice as hard from another seed, 11 barriers under 2.8 eV moved by a mean of 7% (37% at worst). Higher ones are usually too high: 11 moved by a mean of 12% (39% at worst), mostly downwards. The RPA, at r²SCAN's structures, differed from 113 full shells' barriers by a mean of 4%, and VASP's r²SCAN from 14 barriers by 1%. In cells four times as large, 9 barriers at charge +1 moved by a mean of 1.4%, and 3 other saddles weren't found again. Real films have rarer and deeper traps, and other defects, than a few small cells do.", "film_alone": {"atoms_in_a_cell": {"O": 72, "Ti": 36}, "density_g_per_cm3": 3.83, "r²SCAN_permittivity_at_Γ_as_a_median_of_three_cells": {"static": 33.0, "optical": 5.44}, "gap_at_Γ_eV": {"r²SCAN": 3.01, "r²SCAN+rVV10": 3.01, "PBEsol": 2.63, "HSE06": 4.2, "DD-PBE0": 4.3}}, "definitions": "A cell's barrier is the highest top on the lowest chain of hops found that takes the guest from its lowest site to a site at least 10 Å away, and counts from the lowest site. The search, in r²SCAN, pulled the guest from the low sites in many directions, ran elastic bands between some of them, converged the saddles that mattered, and relaxed to both sides of each. The other methods were run only at the first site and r²SCAN's one or two highest tops, so they can miss their own highest. It's that atom's own barrier, with no field and no other defect. The charge is the whole cell's, and the barrier has no correction for its images. The film's strain energy is that of its atoms as they stand, with the guest taken away, over the untouched film. Its lasting change compares the last site with the first, each emptied and relaxed. Two of the film's atoms count as bonded up to 0.33 Å over their covalent radii's sum, unless both are Si, Ge, B or P and they share two or more N, O or C neighbours. A bond is listed as broken or made only if their distance also changes by over 0.5 Å, and a metal's contacts with metals, Si or Ge aren't listed.", "this_charge's_mean_energy_over_the_stablest_at_mid-gap_eV": {"r²SCAN": 0.0, "HSE06": 0.0}, "mean_barrier_eV": {"r²SCAN": 1.87, "r²SCAN+rVV10": 1.87, "PBEsol": 1.65, "HSE06": 1.93, "DD-PBE0": 1.89}, "methods_spread_percent_of_r²SCAN's": 15, "methods_agree_on_the_cells'_order": false, "rates": {"about": "log₁₀ of the rate a second of such a move, from each method's mean barrier, with an assumed prefactor of 10¹³ a second, no field, and the film and the charge unchanged. An error of 0.2 eV is 1.5 powers of ten at 400 °C.", "100 °C": {"r²SCAN": -12.3, "r²SCAN+rVV10": -12.3, "PBEsol": -9.3, "HSE06": -13.1, "DD-PBE0": -12.5, "r²SCAN's_slowest_and_fastest_cells": [-14.2, -9.7]}, "400 °C": {"r²SCAN": -1.0, "r²SCAN+rVV10": -1.0, "PBEsol": 0.6, "HSE06": -1.4, "DD-PBE0": -1.2, "r²SCAN's_slowest_and_fastest_cells": [-2.1, 0.4]}}, "by_cell": {"cell 1": {"search": "203 pulls and 12 bands met 50 sites and 13 converged saddles, in 4,730 force calls, of which the last 3,757 gained little or nothing.", "barrier_eV": {"r²SCAN": 1.92, "r²SCAN+rVV10": 1.91, "PBEsol": 1.69, "HSE06": 2.1, "DD-PBE0": 2.02}, "r²SCAN": {"lowest_site": {"film's_bonds_changed": {"broken": {"Ti–O": 3}, "made": {"Ti–O": 3}}, "neighbours_Å": "O 2.01, O 2.02, O 2.02, O 2.06", "guest's_Bader_charge_e": 1.41, "cell's_moment_μB": 0, "film's_strain_energy_eV": 2.03, "atoms_within_3.6_Å_of_the_guest_xyz": "O -0.77 -0.77 -1.69; O 0.26 -1.17 1.63; O 1.70 1.10 0.10; O -0.71 1.78 0.76; O -3.07 0.42 0.47; O 2.56 -0.65 -1.71; O -1.86 2.04 -1.51; Ti 0.68 3.02 0.83; O 0.48 0.91 3.15; Ti -1.75 0.61 -2.84; O -2.22 -1.23 2.27; Ti -0.55 -0.73 3.30; Ti 2.94 0.87 1.53; Ti -2.51 2.35 0.29; Ti -0.71 -2.49 -2.35; O 0.54 3.32 -1.09; O -0.15 1.53 -3.20; Ti 1.70 -2.29 2.17"}, "highest_top": {"distance_from_the_lowest_site_Å": 4.5, "film's_bonds_changed_since_then": {"broken": {"Ti–O": 2}, "made": {"Ti–O": 4}}, "neighbours_Å": "O 1.79, O 1.85, O 1.89", "guest's_Bader_charge_e": 1.29, "cell's_moment_μB": 0, "film's_strain_energy_eV": 2.17, "atoms_within_3.6_Å_of_the_guest_xyz": "O -1.76 -0.02 0.32; O 1.45 0.08 1.14; O 0.85 0.05 -1.68; Ti 2.50 0.00 -0.60; O -0.34 2.15 1.60; O 1.83 -2.03 -0.19; Ti -2.35 -1.24 -0.93; Ti -1.68 0.88 2.11; O -1.02 -2.12 -1.70; Ti -0.32 0.96 -2.78; O -0.67 2.44 -1.88; O 0.44 -2.02 2.42; O -2.05 0.17 -2.47; Ti 2.14 -1.87 1.68; O 2.72 1.74 -0.75; O -0.12 0.40 3.32; Ti 1.49 1.40 2.68; O -2.11 -0.95 2.65"}, "hops": [{"top_eV": 0.2, "neighbours_at_the_top_Å": "O 1.98, O 1.99, O 2.02, O 2.20", "next_site_eV": 0.04, "neighbours_there_Å": "O 1.98, O 1.99, O 2.01, O 2.07", "guest_moves_Å": 1.0, "film's_largest_move_Å": 0.9}, {"top_eV": 1.25, "neighbours_at_the_top_Å": "O 1.84, O 1.90, O 1.95", "next_site_eV": 0.89, "neighbours_there_Å": "O 1.98, O 1.98, O 2.01, O 2.17, O 2.17, O 2.48", "guest_moves_Å": 3.0, "film's_largest_move_Å": 0.4}, {"top_eV": 1.92, "neighbours_at_the_top_Å": "O 1.79, O 1.85, O 1.89", "next_site_eV": 1.04, "neighbours_there_Å": "O 2.02, O 2.08, O 2.08, O 2.11, O 2.18", "guest_moves_Å": 3.6, "film's_largest_move_Å": 0.6, "lesser_sites_passed": 1}, {"top_eV": 1.84, "neighbours_at_the_top_Å": "O 1.89, O 1.91, O 1.99, O 2.27, O 2.46", "next_site_eV": 1.53, "neighbours_there_Å": "O 1.89, O 1.92, O 1.95, O 2.02", "guest_moves_Å": 2.7, "film's_largest_move_Å": 0.7}, {"top_eV": 1.7, "neighbours_at_the_top_Å": "O 1.81, O 1.81, O 2.04, O 2.40", "next_site_eV": 1.61, "neighbours_there_Å": "O 1.84, O 1.86, O 2.15, O 2.15, O 2.35", "guest_moves_Å": 1.5, "film's_largest_move_Å": 0.3}], "film's_bonds_changed_at_the_end": {"broken": {"Ti–O": 3}, "made": {"Ti–O": 4}}, "lasting_change_in_the_film_eV": 0.0}}, "cell 2": {"search": "464 pulls and 29 bands met 96 sites and 32 converged saddles, in 13,418 force calls, of which the last 3,726 gained little or nothing. It had gone on from a lower site that was found after it first ended.", "barrier_eV": {"r²SCAN": 2.02, "r²SCAN+rVV10": 2.02, "PBEsol": 1.75, "HSE06": 2.03, "DD-PBE0": 2.01}, "r²SCAN": {"lowest_site": {"film's_bonds_changed": {"broken": {"Ti–O": 2}, "made": {"Ti–O": 1}}, "neighbours_Å": "O 1.93, O 1.97, O 2.05, O 2.06", "guest's_Bader_charge_e": 1.39, "cell's_moment_μB": 0, "film's_strain_energy_eV": 1.5, "atoms_within_3.6_Å_of_the_guest_xyz": "O -0.16 -0.39 -1.88; O 0.53 1.09 1.56; O 1.28 -1.60 0.05; O -1.58 -0.54 1.20; O 0.01 2.75 -0.64; O 2.82 0.48 0.24; O -1.19 -2.55 -0.80; Ti -1.54 0.65 2.65; Ti -0.04 3.01 1.07; O 1.61 1.51 -2.34; O -1.81 2.22 1.53; Ti 0.50 -3.22 0.07; Ti 3.00 -1.09 -0.73; Ti 2.35 0.79 2.18; Ti -2.28 -2.27 0.78; Ti -1.26 -1.85 -2.53; O -1.79 1.69 -2.34; Ti 1.13 -0.06 -3.26"}, "highest_top": {"distance_from_the_lowest_site_Å": 2.8, "film's_bonds_changed_since_then": "none", "neighbours_Å": "O 1.77, O 1.86, O 1.88", "guest's_Bader_charge_e": 1.29, "cell's_moment_μB": 0, "film's_strain_energy_eV": 2.32, "atoms_within_3.6_Å_of_the_guest_xyz": "O -0.20 1.76 -0.16; O 1.64 -0.84 0.28; O -0.99 -1.59 -0.23; Ti 0.62 -2.45 -0.31; O 1.64 1.08 -1.79; Ti -1.94 1.94 0.24; O -2.75 0.36 -0.55; Ti 1.79 2.45 -0.31; Ti 2.90 -0.40 -1.03; Ti -2.87 -1.26 0.50; O 1.89 -1.99 -1.79; O -2.39 1.22 1.93; O 0.56 -2.94 1.46; O 1.74 2.44 1.55; O 0.06 -0.83 3.44"}, "hops": [{"top_eV": 2.02, "neighbours_at_the_top_Å": "O 1.77, O 1.86, O 1.88", "next_site_eV": 0.55, "neighbours_there_Å": "O 1.91, O 1.99, O 2.00, O 2.21", "guest_moves_Å": 4.6, "film's_largest_move_Å": 0.5}, {"top_eV": 1.13, "neighbours_at_the_top_Å": "O 1.86, O 1.90, O 1.99, O 2.22", "next_site_eV": 0.95, "neighbours_there_Å": "O 1.85, O 1.90, O 1.99, O 2.20", "guest_moves_Å": 0.6, "film's_largest_move_Å": 1.3}, {"top_eV": 1.43, "neighbours_at_the_top_Å": "O 1.82, O 1.85", "next_site_eV": 1.01, "neighbours_there_Å": "O 1.87, O 1.94, O 2.02", "guest_moves_Å": 1.6, "film's_largest_move_Å": 0.7}, {"top_eV": 1.74, "neighbours_at_the_top_Å": "O 1.86, O 1.86, O 2.32", "next_site_eV": 1.08, "neighbours_there_Å": "O 1.93, O 2.04, O 2.05, O 2.07", "guest_moves_Å": 3.9, "film's_largest_move_Å": 0.9, "lesser_sites_passed": 3}, {"top_eV": 1.6, "neighbours_at_the_top_Å": "O 1.87, O 1.97, O 1.97, O 2.17", "next_site_eV": 0.6, "neighbours_there_Å": "O 2.01, O 2.01, O 2.04, O 2.11, O 2.18", "guest_moves_Å": 4.4, "film's_largest_move_Å": 0.4, "lesser_sites_passed": 1}], "film's_bonds_changed_at_the_end": {"broken": {"Ti–O": 1}, "made": {"Ti–O": 2}}, "lasting_change_in_the_film_eV": -0.07}}, "cell 3": {"search": "7 paths that a learned potential proposed, 501 pulls and 35 bands met 124 sites and 50 converged saddles, in 15,318 force calls, of which the last 3,713 gained little or nothing. It had gone on from a lower site that was found after it first ended.", "barrier_eV": {"r²SCAN": 1.68, "r²SCAN+rVV10": 1.69, "PBEsol": 1.5, "HSE06": 1.65, "DD-PBE0": 1.64}, "r²SCAN": {"lowest_site": {"film's_bonds_changed": {"broken": {"Ti–O": 6}, "made": {"Ti–O": 6}}, "neighbours_Å": "O 1.92, O 2.04, O 2.05, O 2.05, O 2.10", "guest's_Bader_charge_e": 1.41, "cell's_moment_μB": 0, "film's_strain_energy_eV": 1.99, "atoms_within_3.6_Å_of_the_guest_xyz": "O 1.34 0.10 1.38; O -1.46 0.22 1.41; O 0.14 1.08 -1.74; O 0.34 -1.81 -0.91; O -1.81 -0.28 -1.03; Ti -1.49 -2.32 -1.60; Ti -3.19 -0.20 0.29; Ti 1.80 1.03 -2.46; Ti -1.68 0.70 -2.67; O 2.97 0.20 -1.35; Ti 1.39 -1.05 2.94; O -2.65 -2.20 0.02; Ti 2.94 1.09 1.58; O -0.08 2.74 2.21; Ti -1.93 2.28 1.86; O -0.46 -1.53 3.20; Ti 1.38 -2.42 -2.27"}, "highest_top": {"distance_from_the_lowest_site_Å": 6.8, "film's_bonds_changed_since_then": {"broken": {"Ti–O": 7}, "made": {"Ti–O": 7}}, "neighbours_Å": "O 1.82, O 1.86, O 2.07, O 2.36, O 2.43", "guest's_Bader_charge_e": 1.31, "cell's_moment_μB": 0, "film's_strain_energy_eV": 2.04, "atoms_within_3.6_Å_of_the_guest_xyz": "O 1.55 -0.12 -0.95; O -0.93 0.43 1.55; O -1.60 0.26 -1.30; O 0.78 2.23 0.07; O 1.03 -1.77 1.31; Ti -2.62 0.17 0.50; O -2.11 -1.67 -0.01; Ti 1.93 -1.97 -0.94; Ti 2.56 1.42 -0.38; Ti -0.78 2.40 1.53; Ti -1.60 -1.70 -1.91; O 0.28 -2.86 -1.12; O -2.29 2.19 0.52; Ti 0.20 -1.55 3.01; O 1.64 -0.20 3.00; O 3.34 0.59 1.02; Ti 2.82 -1.13 1.86"}, "hops": [{"top_eV": 1.47, "neighbours_at_the_top_Å": "O 1.91, O 1.93, O 1.97, O 2.05, O 2.45", "next_site_eV": 0.66, "neighbours_there_Å": "O 1.90, O 1.92, O 1.99, O 2.08, O 2.37", "guest_moves_Å": 0.4, "film's_largest_move_Å": 1.7, "lesser_sites_passed": 1}, {"top_eV": 1.41, "neighbours_at_the_top_Å": "O 1.87, O 1.89, O 1.92", "next_site_eV": 0.95, "neighbours_there_Å": "O 1.95, O 2.00, O 2.02, O 2.06, O 2.36, O 2.38", "guest_moves_Å": 4.1, "film's_largest_move_Å": 1.0, "lesser_sites_passed": 3}, {"top_eV": 1.29, "neighbours_at_the_top_Å": "O 1.85, O 1.86, O 2.07, O 2.30", "next_site_eV": 0.68, "neighbours_there_Å": "O 1.85, O 1.91, O 1.96, O 2.06, O 2.37", "guest_moves_Å": 1.9, "film's_largest_move_Å": 1.2, "lesser_sites_passed": 3}, {"top_eV": 1.68, "neighbours_at_the_top_Å": "O 1.82, O 1.86, O 2.07, O 2.36, O 2.43", "next_site_eV": 0.37, "neighbours_there_Å": "O 1.92, O 1.96, O 2.00, O 2.01", "guest_moves_Å": 4.6, "film's_largest_move_Å": 1.2, "lesser_sites_passed": 3}, {"top_eV": 0.94, "neighbours_at_the_top_Å": "O 1.88, O 1.90, O 1.98, O 2.06, O 2.46", "next_site_eV": 0.35, "neighbours_there_Å": "O 1.96, O 2.00, O 2.00, O 2.04, O 2.23", "guest_moves_Å": 2.7, "film's_largest_move_Å": 0.8, "lesser_sites_passed": 1}, {"top_eV": 1.03, "neighbours_at_the_top_Å": "O 1.85, O 1.93, O 2.04, O 2.12", "next_site_eV": 0.88, "neighbours_there_Å": "O 1.86, O 1.99, O 2.03, O 2.10, O 2.10", "guest_moves_Å": 2.9, "film's_largest_move_Å": 1.1}], "film's_bonds_changed_at_the_end": {"broken": {"Ti–O": 8}, "made": {"Ti–O": 9}}, "lasting_change_in_the_film_eV": -0.4}}}, "run_times": ["further relaxations at one charge, in r²SCAN at the searches' cutoff, in our DFT code, 3 runs (109 atoms): 1,234 to 3,275 s each on 8 vCPUs (AMD EPYC 9755, Intel Xeon).", "a stretch of the search for hops, in r²SCAN at the searches' cutoff, in our DFT code, 6 runs (109 atoms): 715 to 7,554 s each on 16 vCPUs (AMD EPYC, Intel Xeon, Intel Xeon 6975P-C).", "single points in r²SCAN, with the search for lower states, in our DFT code, 13 runs (108 to 109 atoms): 98 to 712 s each on 8 vCPUs (AMD EPYC, AMD EPYC 9755).", "single points in r²SCAN, then r²SCAN+rVV10, then PBEsol, with the search for lower states, in our DFT code, 7 runs (109 atoms): 114 to 280 s each on 8 vCPUs (AMD EPYC, AMD EPYC 9755, Intel Xeon).", "single points in HSE06, then DD-PBE0, with the search for lower states, in our DFT code, 7 runs (109 atoms): 15 to 27 s each on one H100.", "relaxations of the film with the guest taken out, in r²SCAN at the searches' cutoff, in our DFT code, 5 runs (108 atoms): 142 to 1,754 s each on 4 vCPUs (AMD EPYC 9755, Intel Xeon).", "bands that could complete a lower chain, in r²SCAN at the searches' cutoff, in our DFT code, 3 runs (109 atoms): 24 to 45 s each on one H100.", "a stretch of the search for hops, in r²SCAN at the searches' cutoff, in our DFT code, 3 runs (109 atoms): 314 to 822 s each on one H100.", "searches for saddles and their ends with a learned potential, and not DFT, 2 runs (109 atoms): 165 to 187 s each on one shared H100.", "saddles from proposed paths, in r²SCAN at the searches' cutoff, in our DFT code (109 atoms): 72 s on one H100."]}